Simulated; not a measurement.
{"property": "hyperfine couplings of a paramagnetic defect, as ESR and ENDOR would see them", "host": "monoclinic HfO₂", "formula": "HfO2", "defect": "Hg on a site of Hf", "symbol": "Hg_Hf", "charge": -3, "spin_S": "1/2", "method": "Every coupling is calculated by DFT, and not measured, in the plane-wave PAW program VASP 6.6.1 (a patched build), with the tensors as in Szász, Hornos, Marsman and Gali (Phys. Rev. B 88, 075202). Each is under its method's name: the screened hybrid HSE06; DD-PBE0, an unscreened hybrid with a share of 1/ε∞ = 0.22 of exact exchange (with ε∞ from r²SCAN in our DFT code); the meta-GGA r²SCAN; or the GGA PBEsol. With less exact exchange a trapped carrier tends to spread further. The cell has 144 sites, on r²SCAN's lattice from our DFT code, with the Γ point alone, a cutoff of 400 eV and the PAW files Hf_sv, Hg and O. The starting structure and the spin came from an earlier search over sites, shapes and spins, in r²SCAN and HSE06 in our DFT code. HSE06 relaxed it at that spin, aiming at forces under 0.05 eV/Å. Each method was then made self-consistent at that one structure and spin, from HSE06's orbitals. The contact term includes VASP's perturbative term for the core's polarisation at O, which VASP finds with a GGA's potential in every method. It leaves out the frozen core's polarisation at Hf and Hg. No quadrupole coupling is given for Hf, as the field gradient there depends too much on the PAW file or on spin–orbit coupling. The calculation is scalar-relativistic, with no spin–orbit coupling, and so has no g shift and no orbital term. It has no vibrations either. Nuclear spins, moments and abundances are from EasySpin's table, after Stone (IAEA INDC(NDS)-0658 and 0650).", "lab_check": "For nuclei other than transition-metal guests' own, the method passed its check against 73 measured couplings of 45 centres: HSE06's median error in a coupling's size was 7%, with 65 within 30%. DD-PBE0's was 7%, r²SCAN's 10% and PBEsol's 19%. HSE06's median error in 16 measured quadrupole couplings' sizes was 8%, and 58 of 71 centres had the point group of their source's model. Signs weren't checked, and many of the measured values were read from abstracts or from others' tables. Another 8 measured centres have no finished calculation.", "known_error": "In tests in HSE06 on a few centres, the largest coupling of the atom with the most spin changed by up to 7% in a cell twice as large (5 centres, in SiC, AlN, Si₃N₄ and HfO₂), by up to 3% with a higher cutoff and finer grids (9 centres), and by under 1% when relaxed further (10). In the first two of those tests, weaker couplings changed by up to 11% and 6%. All of those were at the Γ point. For five more centres in smaller cells of InGaZnO₄, In₂O₃ and ZnO, three of them at a mean-value point, the higher cutoff and finer grids changed none by over 4%. In narrower gaps the spin reaches further, and the errors are larger: for Se⁺ in Si, in PBEsol, 512 sites on a mesh changed the nearest Si's coupling by about 20%, and a weaker one by over a factor of two. Each PAW file was tested on a few small radicals or free ions, against all-electron X2C in PySCF in the same functional, with the coupling's operator by our own code. Each isotope below has VASP's error in a for the worst test with s-like spin, and for the worst with pure p or d spin, whose a comes from polarisation alone, where there was such a test. Those errors are percentages of the all-electron HSE06 value, and a positive one lies on the side away from zero. With p or d spin, much of r²SCAN's and PBEsol's difference from HSE06 in a is this error in the core's treatment, so b and the atoms' spins compare the functionals more fairly. The field gradients weren't tested in that way. Quadrupole couplings of B, Zn, Ga, Ge and In may be somewhat off. Searching 47 defects again, with three times the random moves, found a state that was over 0.1 eV lower at 5 of their 154 stable charges (3%), all in oxides.", "definitions": "Couplings are for H = S·A·I, with the state's whole spin S, and include the sign of the isotope's magnetic moment. The isotropic part a is the contact term. The axial part b is half of the dipolar principal value of largest size, so an axial tensor has a + 2b along its axis and a − b across it. At g = 2, 28.0 MHz splits a line by 1 mT. Vzz is the electric field gradient's principal value of largest size, and η is |Vxx − Vyy|/|Vzz|. In the methods other than HSE06, b and Vzz are from the principal values whose axes lie nearest to HSE06's. An atom's spin is the net spin, in electrons, of all the space that is nearer to it than to any other atom, so a vacancy's is shared among its neighbours. The parts by angular momentum are those within its PAW sphere, which misses much of a diffuse orbital and can take in some of a neighbour's. Places are in Å from the defect's middle. They and the axes are in the Cartesian frame of the primitive cell below. A small v is a vacancy.", "notes": ["In the search this charge was never the lowest, at any Fermi level in the gap, so it would be seen only out of equilibrium, as after light or irradiation."], "structure_in_HSE06": {"in_words": "One Hg lies on a 7-fold site of Hf, with 7 O at 2.28 to 2.64 Å.", "atoms_as_element_x_y_z_spin": ["Hg 0.00 0.00 0.00 0.46", "O 2.02 0.97 0.39 0.06", "O 1.14 -1.90 -0.68 0.06", "O -0.85 1.57 -1.59 0.08", "O 0.74 -0.76 2.30 0.03", "O -1.35 1.65 1.39 0.06", "O -1.33 -1.32 -1.79 0.05", "O -1.85 -1.39 1.26 0.05"]}, "spin_on_all_atoms_by_element": {"HSE06": {"Hf": 0.09, "Hg": 0.46, "O": 0.46}, "DD-PBE0": {"Hf": 0.09, "Hg": 0.45, "O": 0.46}, "r²SCAN": {"Hf": 0.11, "Hg": 0.43, "O": 0.46}, "PBEsol": {"Hf": 0.14, "Hg": 0.39, "O": 0.47}}, "isotopes": {"¹⁹⁹Hg": {"I": "1/2", "γ/2π_MHz/T": 7.712, "natural_abundance_percent": 16.87, "tests_on_radicals": {"with s-like spin": {"all_electron_a_in_HSE06_MHz": 6331, "VASP's_error_percent": {"HSE06": 7, "r²SCAN": 8, "PBEsol": 13}}, "VASP's_error_in_b_in_HSE06_percent": 9}}, "¹⁷O": {"I": "5/2", "γ/2π_MHz/T": -5.774, "Q_barn": -0.0256, "natural_abundance_percent": 0.038, "tests_on_radicals": {"with s-like spin": {"all_electron_a_in_HSE06_MHz": -275, "VASP's_error_percent": {"HSE06": 3, "r²SCAN": 15, "PBEsol": 6}}, "with pure p spin": {"all_electron_a_in_HSE06_MHz": -58.8, "VASP's_error_percent": {"HSE06": 5, "r²SCAN": 69, "PBEsol": 19}}, "VASP's_error_in_b_in_HSE06_percent": 2}}, "¹⁷⁷Hf": {"I": "7/2", "γ/2π_MHz/T": 1.728, "Q_barn": 3.37, "natural_abundance_percent": 18.6, "tests_on_radicals": {"with pure d spin": "none", "with s-like spin": {"all_electron_a_in_HSE06_MHz": 511, "VASP's_error_percent": {"HSE06": 10, "r²SCAN": 10, "PBEsol": 12}}, "VASP's_error_in_b_in_HSE06_percent": -7}}}, "about_the_shells": "No symmetry was imposed on the runs. The approximate point group has those of the crystal's operations that keep the nearby atoms within 0.07 Å (0.2 Å in a flexible network, if its bonds match), and the main spins and their couplings within 15%, in HSE06 or on a mesh if one was run. Spins and tensors are averaged over it, since the supercell and its k-point often have less symmetry than the defect. Where they split like nuclei by more than that, the group found is too low. A shell is the nuclei of one element that lie about as far from the defect's middle and whose principal values match within about 5% of the largest, by symmetry or by chance. Its values are their mean, and its place, neighbours and axis are those of one of them. Only the defect's own atoms, those with the most spin and the most strongly coupled are given, and none that lies nearly as close to the defect's image in the next cell. The values are for one frozen structure, whose spin can be gathered on fewer atoms than ESR finds. A real centre that hops or tunnels between like distortions shows their average, and one on another of the host's sites may differ.", "approximate_point_group": "C1", "shells": [{"nucleus": "¹⁹⁹Hg", "count": 1, "role": "the defect's own and the one with the most spin in HSE06", "place_Å": "0.00 0.00 0.00", "neighbours": "6 O at 2.28 to 2.59 Å", "spin_on_each_atom": {"HSE06": 0.456, "DD-PBE0": 0.45, "r²SCAN": 0.434, "PBEsol": 0.392}, "spin_in_its_sphere_in_HSE06": {"s": 0.412, "p": 0.01, "d": 0.004}, "isotropic_a_MHz": {"HSE06": 31831, "DD-PBE0": 31513, "r²SCAN": 31761, "PBEsol": 28230}, "axial_b_MHz": {"HSE06": 13.4, "DD-PBE0": 13.1, "r²SCAN": 12.6, "PBEsol": 10.8}, "principal_values_in_HSE06_MHz": [31858, 31821, 31815]}, {"nucleus": "¹⁷O", "count": 1, "place_Å": "-0.85 1.57 -1.59", "from_the_nearest_atom_with_the_most_spin_Å": 2.39, "neighbours": "3 Hf at 2.06 to 2.12 Å", "spin_on_each_atom": {"HSE06": 0.075, "DD-PBE0": 0.075, "r²SCAN": 0.073, "PBEsol": 0.07}, "spin_in_its_sphere_in_HSE06": {"s": 0.011, "p": 0.036}, "isotropic_a_MHz": {"HSE06": -99.8, "DD-PBE0": -98.9, "r²SCAN": -94.6, "PBEsol": -85.0}, "core's_part_of_a_in_HSE06_MHz": 4.57, "axial_b_MHz": {"HSE06": -7.41, "DD-PBE0": -7.45, "r²SCAN": -7.33, "PBEsol": -6.8}, "principal_values_in_HSE06_MHz": [-115, -92.4, -92.2], "axis_of_b_in_HSE06": "0.29 -0.66 0.70", "quadrupole_coupling_eQVzz/h_MHz": {"HSE06": 0.53, "DD-PBE0": 0.5, "r²SCAN": 0.41, "PBEsol": 0.39}, "η_in_HSE06": 0.66}, {"nucleus": "¹⁷O", "count": 1, "place_Å": "2.02 0.97 0.39", "from_the_nearest_atom_with_the_most_spin_Å": 2.28, "neighbours": "2 Hf at 1.93 to 2.01 Å and 1 Hg at 2.28 Å", "spin_on_each_atom": {"HSE06": 0.057, "DD-PBE0": 0.057, "r²SCAN": 0.058, "PBEsol": 0.059}, "spin_in_its_sphere_in_HSE06": {"s": 0.009, "p": 0.033}, "isotropic_a_MHz": {"HSE06": -78.8, "DD-PBE0": -78.7, "r²SCAN": -77.6, "PBEsol": -72.4}, "core's_part_of_a_in_HSE06_MHz": 4.3, "axial_b_MHz": {"HSE06": -6.68, "DD-PBE0": -6.76, "r²SCAN": -7.01, "PBEsol": -6.84}, "principal_values_in_HSE06_MHz": [-92.2, -72.2, -72.1], "axis_of_b_in_HSE06": "0.89 0.39 0.22", "quadrupole_coupling_eQVzz/h_MHz": {"HSE06": -0.53, "DD-PBE0": -0.53, "r²SCAN": -0.53, "PBEsol": -0.53}, "η_in_HSE06": 0.28}, {"nucleus": "¹⁷O", "count": 1, "place_Å": "1.14 -1.90 -0.68", "from_the_nearest_atom_with_the_most_spin_Å": 2.31, "neighbours": "2 Hf at 1.93 to 2.02 Å and 1 Hg at 2.31 Å", "spin_on_each_atom": {"HSE06": 0.056, "DD-PBE0": 0.056, "r²SCAN": 0.056, "PBEsol": 0.056}, "spin_in_its_sphere_in_HSE06": {"s": 0.009, "p": 0.031}, "isotropic_a_MHz": {"HSE06": -77.5, "DD-PBE0": -77.2, "r²SCAN": -75.3, "PBEsol": -68.8}, "core's_part_of_a_in_HSE06_MHz": 3.96, "axial_b_MHz": {"HSE06": -6.26, "DD-PBE0": -6.33, "r²SCAN": -6.4, "PBEsol": -6.24}, "principal_values_in_HSE06_MHz": [-90.0, -71.4, -71.1], "axis_of_b_in_HSE06": "-0.48 0.82 0.31", "quadrupole_coupling_eQVzz/h_MHz": {"HSE06": -0.75, "DD-PBE0": -0.76, "r²SCAN": -0.78, "PBEsol": -1.03}, "η_in_HSE06": 0.87}, {"nucleus": "¹⁷O", "count": 1, "place_Å": "-1.35 1.65 1.39", "from_the_nearest_atom_with_the_most_spin_Å": 2.55, "neighbours": "3 Hf at 2.03 to 2.15 Å", "spin_on_each_atom": {"HSE06": 0.057, "DD-PBE0": 0.057, "r²SCAN": 0.055, "PBEsol": 0.054}, "spin_in_its_sphere_in_HSE06": {"s": 0.007, "p": 0.023}, "isotropic_a_MHz": {"HSE06": -68.1, "DD-PBE0": -67.5, "r²SCAN": -65.1, "PBEsol": -58.4}, "core's_part_of_a_in_HSE06_MHz": 2.83, "axial_b_MHz": {"HSE06": -4.86, "DD-PBE0": -4.9, "r²SCAN": -4.86, "PBEsol": -4.55}, "principal_values_in_HSE06_MHz": [-77.8, -63.3, -63.1], "axis_of_b_in_HSE06": "-0.46 0.68 0.58", "quadrupole_coupling_eQVzz/h_MHz": {"HSE06": -0.77, "DD-PBE0": -0.8, "r²SCAN": -0.9, "PBEsol": -0.96}, "η_in_HSE06": 0.72}, {"nucleus": "¹⁷O", "count": 1, "place_Å": "-1.33 -1.32 -1.79", "from_the_nearest_atom_with_the_most_spin_Å": 2.59, "neighbours": "3 Hf at 2.09 to 2.14 Å", "spin_on_each_atom": {"HSE06": 0.052, "DD-PBE0": 0.052, "r²SCAN": 0.05, "PBEsol": 0.048}, "spin_in_its_sphere_in_HSE06": {"s": 0.005, "p": 0.027}, "isotropic_a_MHz": {"HSE06": -47.0, "DD-PBE0": -46.4, "r²SCAN": -44.8, "PBEsol": -38.2}, "core's_part_of_a_in_HSE06_MHz": 3.88, "axial_b_MHz": {"HSE06": -5.63, "DD-PBE0": -5.64, "r²SCAN": -5.65, "PBEsol": -5.16}, "principal_values_in_HSE06_MHz": [-58.3, -41.4, -41.3], "axis_of_b_in_HSE06": "0.37 0.56 0.74", "quadrupole_coupling_eQVzz/h_MHz": {"HSE06": 1.8, "DD-PBE0": 1.76, "r²SCAN": 1.65, "PBEsol": 1.38}, "η_in_HSE06": 0.45}, {"nucleus": "¹⁷O", "count": 1, "place_Å": "-1.85 -1.39 1.26", "from_the_nearest_atom_with_the_most_spin_Å": 2.64, "neighbours": "3 Hf at 2.07 to 2.16 Å", "spin_on_each_atom": {"HSE06": 0.051, "DD-PBE0": 0.051, "r²SCAN": 0.048, "PBEsol": 0.046}, "spin_in_its_sphere_in_HSE06": {"s": 0.005, "p": 0.023}, "isotropic_a_MHz": {"HSE06": -47.2, "DD-PBE0": -46.7, "r²SCAN": -44.9, "PBEsol": -39.2}, "core's_part_of_a_in_HSE06_MHz": 3.15, "axial_b_MHz": {"HSE06": -4.83, "DD-PBE0": -4.84, "r²SCAN": -4.74, "PBEsol": -4.24}, "principal_values_in_HSE06_MHz": [-56.9, -42.5, -42.2], "axis_of_b_in_HSE06": "0.64 0.51 -0.58", "quadrupole_coupling_eQVzz/h_MHz": {"HSE06": 0.63, "DD-PBE0": 0.6, "r²SCAN": 0.48, "PBEsol": 0.35}, "η_in_HSE06": 0.83}, {"nucleus": "¹⁷⁷Hf", "count": 1, "place_Å": "0.39 2.91 -2.55", "from_the_nearest_atom_with_the_most_spin_Å": 3.89, "neighbours": "7 O at 2.06 to 2.21 Å", "spin_on_each_atom": {"HSE06": 0.011, "DD-PBE0": 0.011, "r²SCAN": 0.012, "PBEsol": 0.013}, "spin_in_its_sphere_in_HSE06": {"d": 0.01}, "isotropic_a_MHz": {"HSE06": 6.6, "DD-PBE0": 6.78, "r²SCAN": 5.25, "PBEsol": 7.39}, "axial_b_MHz": {"HSE06": 0.67, "DD-PBE0": 0.69, "r²SCAN": 0.64, "PBEsol": 0.78}, "principal_values_in_HSE06_MHz": [7.94, 6.13, 5.72], "axis_of_b_in_HSE06": "0.90 0.41 -0.18"}], "agreement_between_methods": {"about": "Each is against HSE06. The overlap is 1 − Σ|s − s′|/Σ(|s| + |s′|) over all atoms, and is 1 where their spins are the same. The counts and the mean are over the shells above that have a principal value of 5 MHz or more in HSE06, and the mean is of the changes' sizes, in the principal value whose axis lies nearest to that of HSE06's largest. DD-PBE0 has nearly HSE06's share of exact exchange in this host, so their agreement is little test.", "DD-PBE0": {"overlap_of_the_atoms'_spins": 0.99, "shells_with_the_same_sign_of_a": "8 of 8", "same_strongest_shell": true, "mean_change_in_the_largest_principal_value_percent": 1}, "r²SCAN": {"overlap_of_the_atoms'_spins": 0.97, "shells_with_the_same_sign_of_a": "8 of 8", "same_strongest_shell": true, "mean_change_in_the_largest_principal_value_percent": 5}, "PBEsol": {"overlap_of_the_atoms'_spins": 0.92, "shells_with_the_same_sign_of_a": "8 of 8", "same_strongest_shell": true, "mean_change_in_the_largest_principal_value_percent": 13}}, "host_crystal": {"space_group": "P2_1/c", "primitive_cell_Å": ["5.1136 0.0000 -0.0068", "0.0000 5.1816 0.0000", "-0.8647 0.0000 5.2237"], "supercell_matrix": [[-1, 2, -1], [1, 2, 1], [2, -1, -1]], "nearest_image_Å": 12.4}, "run_times": ["a rough start in PBEsol or PBEsol+U, an HSE06 relaxation, and the couplings in HSE06 and then in the three other methods, in VASP (144 atoms): 8,598 s on 16 vCPUs (AMD EPYC)."]}